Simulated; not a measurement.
{"formula": "SrZnBi2", "space_group": "I4/mmm", "property": "phonon-limited electrical resistivity", "method": {"name": "Harmonic phonons and their coupling to the electrons by linear response in PBEsol, with spin–orbit coupling, and then the Boltzmann equation, whose result our own script scales to the converged plasma energy", "program": "dft", "known_error": "In our tests on 16 heavy metals it gave 0.6 to 1.3 times the measured resistivities, and typically 0.85 times."}, "notes": ["The mesh of phonons stands for a supercell 19 Å wide. The electrons' smearing of 0.4 eV, with which the phonons were calculated, can hide a weak charge-density wave. For the sums over the Fermi surface, the phonons and their coupling were interpolated onto a much denser mesh.", "The resistivity that is given without an axis is the inverse of the conductivity's mean over directions, the mean free path is a mean too, and the plasma energy a root mean square.", "In our tests on 19 superconductors, which were without spin–orbit coupling, λ in PBEsol missed the value inferred from experiment by a factor of 1.4 on average.", "It's in PBEsol since we don't run r²SCAN's linear response with spin–orbit coupling."], "caution": "Some of these results are doubtful; see the notes after them.", "values": {"resistivity_300K_microohm_cm": 130, "resistivity_by_axis_300K_microohm_cm": {"a": 100, "c": 360}, "resistivity_rise_300K_percent_per_K": 0.34, "resistivity_77K_microohm_cm": 31, "resistivity_of_8nm_wire_along_best_of_three_axes_300K_microohm_cm": 160, "current_weighted_mean_free_path_300K_nm": 4.9, "drude_lifetime_300K_fs": 12, "electronic_thermal_conductivity_by_wiedemann_franz_300K_W_per_m_K": 5.5, "plasma_energy_eV": 1.7, "plasma_energy_by_axis_eV": {"a": 2.0, "c": 1.1}, "root_mean_square_fermi_speed_1e6_m_per_s": 0.35, "states_of_both_spins_at_fermi_level_per_eV_per_atom": 0.26, "electron_phonon_coupling_lambda": 0.4, "transport_electron_phonon_coupling": 0.42, "phonon_energy_below_which_half_of_the_transport_coupling_lies_meV": 6.9, "phonon_energy_below_which_half_of_the_resistivity_at_77K_lies_meV": 6.7}, "structure": {"cell": {"a": 4.539, "c": 22.73}, "sites": [["Sr", "4e", 0, 0, 0.1188], ["Zn", "4d", 0, 0.5, 0.25], ["Bi", "4c", 0, 0.5, 0], ["Bi", "4e", 0, 0, 0.3258]], "relaxed_in": "r²SCAN+rVV10", "starting_structure": "a calculated one from the Materials Project"}, "ground_state": {"method": "r²SCAN+rVV10", "program": "dft", "energy_above_hull_meV_per_atom": 18, "magnetic_order": "none"}, "notes_on_the_results": {"notes": ["A separate calculation in r²SCAN, without spin–orbit coupling, found an imaginary harmonic phonon, of 3.3i meV. So the crystal may distort, or its softest phonons may depend much on the method or the meshes, and these values may be well off.", "The ground state is a semimetal, whose bands overlap by under 0.5 eV, so the values depend strongly on where the functional puts the bands' edges. Two such crystals that we compared with measurements got only about a third of their measured resistivities.", "The values aren't for the structure given, but for the one to which it relaxes again in PBEsol without dispersion forces or spin–orbit coupling, where its volume is 3.0% smaller and its cell's proportions change by 4%.", "In μΩ cm, the resistivity is 1207 times the transport coupling, λ_tr, over the square of the plasma energy in eV, times 0.99 for how fully 300 K excites the phonons, and times 0.82 for the rest: the current favours the states that scatter least, and the bands change within kT of the Fermi level. The rise with temperature and the value at 77 K are by Ziman's formula, which at 77 K lay 10 to 80% above the full Boltzmann equation in our tests.", "The wire is a square one along a, the best of three directions at right angles, whose walls scatter every electron diffusely. Wires in other directions may differ: in our two tests on cubic metals, they gave up to 7% more in NiAl, and about twice as much in ReO₃.", "The mean free path isn't scaled to the converged plasma energy, and its convergence with the mesh for the Fermi surface wasn't checked. With an eighth of the points on the mesh for the Fermi surface, the resistivity comes out within 1%, and the wire's differs by under 1%. The full mesh's density of states is within 3% of the converged one. There were 2 runs, in which the phonons' mesh, the k-points and the Fermi surface's mesh stood for supercells of the following widths. At 14, 27 and 82 Å, the softest phonons depended much on their interpolation, and λ was 0.50. The run at 19, 39 and 117 Å gave this result. The phonons were calculated directly at none of the wavevectors that would double the primitive cell, so an instability there could be missed.", "The remaining notes are on the crystal's structure and ground state.", "Spin–orbit coupling takes the ground state's density of states at the Fermi level from 0.16 to 0.19 per eV per atom."]}, "run_times": {"this_property": ["PBEsol single point, 2 runs (8 atoms): 5 s (49 k-points) and 12 s (512 k-points) on 4 vCPUs (AMD EPYC).", "PBEsol relaxation (8 atoms, 243 k-points, 6 steps): 18 s on 4 vCPUs (AMD EPYC).", "PBEsol+SOC DFPT electron–phonon coupling with its ground state, Boltzmann resistivity and Eliashberg equations, 2 runs (8 atoms): 55 min (200 k-points, 25-point q-mesh, 5,400-point fine k- and q-mesh) and 2.7 h (72 k-points, 9-point q-mesh, 1,944-point fine k- and q-mesh) on 60 vCPUs (Intel Xeon).", "Together these used 215 vCPU-hours."]}}